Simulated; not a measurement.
{"formula": "Ba2Ca2Bi3", "space_group": "C2/m", "property": "refractive index and optical absorption", "method": {"name": "r²SCAN with spin–orbit coupling, by independent particles, with the shift that would give HSE06's gap without the coupling, and without excitons, local fields or phonons", "program": "dft", "known_error": "In our tests it missed 15 measured gaps of compounds of Tl, Pb or Bi by 0.4 eV on average, mostly too low, and eight refractive indices were 4% too high."}, "notes": ["Each transition is smeared by 0.1 eV, which limits how well an onset is placed.", "The remaining notes are on the crystal's structure and ground state.", "The ground state's two gaps alone don't show whether spin–orbit coupling has inverted the bands.", "Without spin–orbit coupling, the gap in r²SCAN+rVV10 of a compound of Pb, Bi or Po can be far wider than the real one, as it is in PbTe and Bi₂Te₃.", "With spin–orbit coupling a gap in r²SCAN+rVV10 is usually too narrow, unless the bands are inverted, so it needn't be nearer the real one than the gap without."], "structure": {"cell": {"a": 18.502, "b": 5.262, "c": 14.513, "beta": 127.23}, "sites": [["Ba", "4i", 0.1109, 0, 0.4626], ["Ba", "4i", 0.2302, 0, 0.8236], ["Ca", "4i", 0.0917, 0, 0.1641], ["Ca", "4i", 0.4439, 0, 0.1743], ["Bi", "4i", 0.1312, 0, 0.9784], ["Bi", "4i", 0.3464, 0, 0.6847], ["Bi", "4i", 0.4141, 0, 0.3756]], "relaxed_in": "r²SCAN+rVV10", "starting_structure": "a calculated one from the Alexandria database"}, "values": {"refractive_index_at_long_wavelengths": 3.25, "electronic_permittivity": 10.6, "refractive_index_at_589_nm": 3.53, "refractive_index_at_589_nm_by_polarisation": {"at 57° from a": 3.27, "along b": 3.66, "at 20° from c": 3.68}, "birefringence_at_long_wavelengths": 0.561, "birefringence_at_589_nm": 0.417, "abbe_number": null, "onset_of_direct_absorption_at_1_per_μm_eV": 0.75, "onset_above_band_gap_eV": 0.12, "onset_of_direct_absorption_at_10_per_μm_eV": 1.47, "direct_absorption_at_589_nm_per_μm": 26, "efficiency_of_an_ideal_solar_cell_0.5_μm_thick_by_direct_absorption_percent": 18.7}, "ground_state": {"method": "r²SCAN+rVV10", "program": "dft", "energy_above_hull_meV_per_atom": 45, "magnetic_order": "none"}, "notes_on_the_results": {"notes": ["Every transition is moved up by 0.20 eV, which without the coupling would make the least direct gap 0.97 eV, as in HSE06. The coupling narrows r²SCAN's least direct gap by 0.25 eV, to 0.52 eV, which the shift makes 0.72 eV. It narrows r²SCAN's band gap by 0.23 eV, and the same change turns the 0.86 eV in HSE06 into 0.63 eV.", "Some polarisation reaches 1 per μm at 0.72 eV, and at 1.08 eV all of them do, a spread of 0.36 eV. The first polarisation lies at 61° from a and the last at 20° from a, 81° apart.", "Up to 8 eV, the mean ε₂, smoothed by 0.1 eV, has a peak of 9.8 at 4.0 eV.", "Light of 589 nm lies above the direct gap, so the index there is the real part of a complex one, which we haven't tested and which can change fast with the wavelength. The mean index doesn't rise from 656 nm to 486, where it is 3.62 and 3.21, so it has no Abbe number.", "Sunlight (AM1.5G) offers 61.3 mA/cm² above the band gap of 0.63 eV, of which a film 500 nm thick on a mirror, with no reflection at its front, absorbs 56.9 by direct transitions. With only the radiative loss of a perfect absorber with that gap, a film's efficiency would be 18.7%.", "Without the coupling, by the same functional and shift, absorption would reach 1 per μm at 1.13 eV, which is 0.27 eV above its band gap of 0.86 eV; the spread between polarisations would be 0.23 eV; at 589 nm the absorption would be 16 per μm and the index 3.78; a film's efficiency would be 23.1%."]}, "run_times": {"this_property": ["r²SCAN single point, 2 runs (14 atoms): 9 s (20 k-points) and 34 s (81 k-points) on 4 vCPUs (Intel Xeon).", "r²SCAN single point with band energies (14 atoms, 48 k-points, bands at 88 k-points): 30 s on 16 vCPUs (AMD EPYC).", "r²SCAN single point with band energies (14 atoms, 48 k-points, bands at 32 k-points): 34 s on 4 vCPUs (Intel Xeon 6975P-C).", "HSE06 single point with band energies (14 atoms, 30 k-points, bands at 7 k-points): 23 s on 32 vCPUs (AMD EPYC).", "r²SCAN+SOC single point with band energies (14 atoms, 30 k-points, with a search for the band edges over many further k-points): 28 s on 16 vCPUs (AMD EPYC).", "r²SCAN+SOC ground state and band symmetries (14 atoms, 6×6×6 k-mesh): 7.2 min on 16 vCPUs (AMD EPYC).", "r²SCAN+SOC single point with independent-particle optics (14 atoms, 54 k-points, 432-point k-mesh for the optics, 438 bands): 15 min on 16 vCPUs (AMD EPYC).", "r²SCAN single point with independent-particle optics, 2 runs (14 atoms, 219 bands): 69 s (54 k-points, 432-point k-mesh for the optics) and 71 s (81 k-points, k·p interpolation between the k-points) on 16 vCPUs (AMD EPYC).", "Together these used 7.0 vCPU-hours."]}}